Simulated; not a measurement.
{"material": "amorphous Ge₂₅In₁₃Se₆₂", "family": "selector and phase-change alloys", "design": {"base": "Se", "second": "Ge", "second_percent": 25, "third": "In", "third_percent": 13, "fourth": null, "fourth_percent": 0}, "nominal_atomic_percent": {"Ge": 25.0, "In": 13.0, "Se": 62.0}, "method": "One cell of this glass, which learned potentials quenched from the melt and DFT then relaxed. One cell's values scatter about the glass's. The melts were cooled under a load, which was chosen to bring six trial glasses near their measured densities. So fast a quench leaves more disorder than a real glass has, and the composition may really crystallise or unmix. VASP then calculated the cells in r²SCAN+rVV10 at one k-point, without spin. A cell counts as relaxed if no force is over 0.15 eV/Å. A learned potential proposes how the ions follow a strain or a field, and directions in which it slides are pinned. That can leave one cell's modulus a fifth too high. The moduli are Voigt's averages, an upper bound. Neighbours are counted within 0.4 Å of the sum of their covalent radii but not across four-membered rings, and their means are over the atoms. The mean bond length averages each kind of bond's median. The formation energy is from the elements' crystals and molecules, whose runs had their own cutoff and k-meshes, with no correction. The electrons' responses are plain r²SCAN's. The spectrum is of independent electrons on a finer mesh, with the empty bands raised by HSE06's shift. Tauc's line is fitted where α is 100,000 to 400,000 per cm. The index is at 1550 nm, from that spectrum alone. The index leaves out the defects' absorption, below the Tauc gap or under 0.25 eV in r²SCAN. A nearly gapless cell's index can be a fifth from the others'.", "check_against_measurements": {"summary": "Against measurements on chalcogenide films and glasses, this method's mean error, and its root-mean-square error in a change, were: density 3% low and 4% (32 cases, and 1 with no value); Young's modulus 14% low and 20% (32 cases); index 7% high and 11% (18 cases); dielectric constant κ 4% high and 24% (8 cases, and 2 with no value); Tauc gap 22% low and 29% (27 cases). Over amorphous materials of all sorts, they were 1% high and 2% for 50 bond lengths, and 1% high and 13% for 53 coordination numbers. Between like materials the Tauc gap did no better than predicting no change. There were too few cases to judge dielectric constant κ. No formation energy or thermal conductivity was compared.", "properties": {"density": {"bar": "met", "least_change_taken_as_resolved": "10%"}, "Young's modulus": {"bar": "missed, with an error in a change of 20%, against a bar of 13% and 44% for predicting no change", "least_change_taken_as_resolved": "22%"}, "refractive index": {"bar": "missed, with an error in a change of 11%, against a bar of 3.5% and 22% for predicting no change", "least_change_taken_as_resolved": "13%"}, "mean bond length": {"bar": "missed, with an error in a change of 2.7% among films, against a bar of 2% and 22% for predicting no change", "least_change_taken_as_resolved": "4%"}, "mean coordination number": {"bar": "missed, with an error in a change of 13% (15% among films), against a bar of 10% and 69% for predicting no change", "least_change_taken_as_resolved": "17%"}}, "failed": {"Tauc gap, between like materials": "an error in a change of 29%, against a bar of 9% and 24% for predicting no change"}}, "atoms_in_the_cell": {"Ge": 24, "In": 12, "Se": 60}, "density_g_per_cm3": 4.898, "youngs_modulus_gpa": 27.968, "mean_coordination": 3.0, "mean_bond_length_angstrom": 2.508, "formation_energy_ev_per_atom": -0.322, "static_dielectric_constant": 16.065, "refractive_index": 2.808, "tauc_gap_ev": 1.313, "bulk_modulus_gpa": 21.736, "shear_modulus_gpa": 10.878, "electronic_dielectric_constant": 7.595, "hse06_gap_between_levels_at_gamma_ev": 1.526, "failures": [], "structure_from_the_learned_potential": {"cubic_cell_side_angstrom": 13.812, "positions_angstrom": {"Ge": [[13.658, 8.679, 10.759], [4.64, 0.606, 12.78], [11.712, 1.997, 6.105], [12.518, 5.515, 4.556], [4.926, 5.153, 3.573], [7.109, 8.623, 11.721], [7.349, 11.796, 6.668], [4.585, 7.7, 0.485], [13.297, 12.232, 10.606], [1.711, 4.734, 11.062], [7.956, 1.586, 8.251], [12.293, 5.735, 12.173], [8.026, 0.893, 13.269], [9.938, 12.758, 8.643], [10.546, 2.931, 0.12], [5.985, 4.365, 8.124], [8.76, 11.115, 3.287], [0.699, 10.085, 0.199], [3.023, 10.439, 2.527], [9.832, 8.257, 3.209], [1.178, 3.054, 4.239], [4.081, 1.641, 6.183], [8.017, 6.366, 5.899], [4.553, 7.603, 7.045]], "In": [[11.784, 13.593, 13.198], [6.432, 11.479, 9.894], [13.117, 6.723, 8.265], [9.177, 6.388, 9.319], [4.339, 3.883, 13.727], [4.55, 11.019, 13.236], [4.133, 1.056, 2.484], [12.827, 10.05, 3.308], [1.342, 12.945, 5.147], [13.4, 1.534, 9.431], [1.925, 9.054, 5.661], [10.722, 0.915, 3.212]], "Se": [[5.594, 3.174, 2.072], [11.178, 11.667, 11.464], [6.665, 6.964, 13.413], [10.537, 5.278, 13.683], [1.504, 0.918, 3.117], [3.989, 5.594, 8.182], [13.713, 10.735, 5.684], [3.233, 3.81, 5.265], [5.283, 12.191, 7.632], [10.147, 6.441, 6.9], [2.758, 1.765, 13.633], [0.259, 4.326, 12.876], [10.185, 2.994, 4.648], [0.314, 4.631, 2.779], [6.189, 2.231, 12.084], [12.01, 7.511, 2.698], [6.817, 10.758, 4.578], [3.976, 7.6, 4.772], [12.321, 1.696, 1.226], [5.509, 8.948, 10.061], [5.249, 2.061, 8.316], [7.449, 4.562, 9.948], [8.056, 13.706, 10.079], [8.84, 13.249, 2.338], [8.566, 2.616, 1.28], [0.198, 0.346, 11.823], [2.3, 0.441, 7.172], [13.452, 12.902, 8.394], [10.242, 1.736, 11.941], [6.927, 7.901, 7.354], [8.674, 10.58, 8.252], [7.199, 10.866, 12.574], [12.214, 13.685, 5.16], [12.638, 8.016, 12.775], [12.392, 11.379, 1.122], [4.053, 12.751, 11.222], [13.72, 3.246, 6.256], [11.668, 5.15, 9.932], [3.384, 5.967, 1.571], [3.452, 11.386, 4.603], [8.674, 13.757, 6.411], [1.554, 3.241, 9.249], [1.388, 6.963, 9.963], [1.17, 10.621, 11.125], [1.362, 8.768, 2.547], [5.605, 13.329, 0.881], [3.113, 9.213, 7.973], [2.316, 11.973, 0.87], [3.212, 8.758, 12.75], [10.354, 10.053, 4.759], [8.195, 6.573, 3.559], [9.334, 8.26, 11.065], [3.96, 5.187, 11.554], [8.876, 9.557, 1.493], [7.029, 4.199, 5.997], [0.489, 6.656, 5.999], [5.182, 9.554, 1.925], [5.526, 0.647, 4.7], [11.061, 2.226, 8.366], [12.259, 9.082, 8.949]]}}, "structure_relaxed_by_dft": {"cubic_cell_side_angstrom": 13.863, "positions_angstrom": {"Ge": [[13.712, 8.62, 10.798], [4.632, 0.645, 12.826], [11.758, 1.996, 6.134], [12.525, 5.651, 4.533], [4.845, 5.24, 3.591], [7.105, 8.611, 11.855], [7.469, 11.761, 6.756], [4.526, 7.75, 0.566], [13.301, 12.248, 10.645], [1.724, 4.711, 11.082], [8.075, 1.541, 8.244], [12.31, 5.666, 12.121], [7.993, 0.854, 13.314], [10.065, 12.777, 8.754], [10.571, 2.887, 0.089], [6.047, 4.403, 8.145], [8.827, 11.155, 3.331], [0.74, 10.047, 0.105], [2.97, 10.561, 2.511], [9.881, 8.272, 3.206], [1.137, 3.115, 4.301], [4.104, 1.718, 6.193], [8.037, 6.471, 5.948], [4.572, 7.649, 7.123]], "In": [[11.806, 13.572, 13.298], [6.544, 11.427, 9.949], [13.139, 6.779, 8.194], [9.187, 6.505, 9.344], [4.356, 3.941, 13.784], [4.539, 11.081, 13.264], [4.145, 1.14, 2.496], [12.889, 10.143, 3.258], [1.273, 13.087, 5.164], [13.548, 1.497, 9.413], [2.032, 9.199, 5.594], [10.752, 1.01, 3.184]], "Se": [[5.631, 3.276, 2.087], [11.155, 11.682, 11.418], [6.612, 6.981, 13.578], [10.475, 5.211, 13.544], [1.49, 1.016, 3.137], [4.023, 5.605, 8.197], [13.803, 10.82, 5.672], [3.195, 3.903, 5.293], [5.385, 12.124, 7.685], [10.186, 6.645, 6.92], [2.753, 1.813, 13.706], [0.183, 4.208, 12.821], [10.232, 3.044, 4.702], [0.258, 4.665, 2.814], [6.188, 2.283, 12.133], [12.034, 7.492, 2.636], [6.936, 10.695, 4.681], [4.12, 7.711, 4.818], [12.395, 1.741, 1.207], [5.518, 8.921, 10.172], [5.301, 2.105, 8.317], [7.53, 4.593, 9.96], [8.11, 13.735, 10.103], [8.868, 13.297, 2.397], [8.609, 2.565, 1.303], [0.153, 0.295, 11.872], [2.389, 0.437, 7.194], [13.599, 12.889, 8.431], [10.222, 1.585, 12.016], [6.948, 7.962, 7.473], [8.802, 10.573, 8.368], [7.201, 10.883, 12.667], [12.234, 13.749, 5.13], [12.751, 7.902, 12.833], [12.361, 11.289, 0.941], [4.112, 12.822, 11.246], [13.797, 3.185, 6.365], [11.685, 5.187, 9.85], [3.272, 6.022, 1.63], [3.452, 11.615, 4.517], [8.764, 13.742, 6.438], [1.813, 3.043, 9.421], [1.382, 6.917, 9.922], [1.108, 10.616, 11.276], [1.36, 8.83, 2.636], [5.577, 13.399, 0.899], [3.084, 9.241, 8.002], [2.236, 12.014, 0.778], [3.195, 8.781, 12.806], [10.471, 10.064, 4.756], [8.193, 6.649, 3.598], [9.347, 8.203, 11.284], [3.922, 5.308, 11.656], [8.944, 9.612, 1.509], [7.075, 4.29, 6.005], [0.468, 6.797, 5.922], [5.135, 9.652, 1.933], [5.575, 0.762, 4.706], [11.108, 2.097, 8.42], [12.298, 9.118, 9.02]]}}, "run_times": ["melt and quench on a learned NEP in LAMMPS, and an anneal on PET-MAD-S 1.6, 6 runs (96 to 102 atoms): 1,368 to 1,522 s each on 4 vCPUs (AMD EPYC).", "r²SCAN+rVV10 relaxation in VASP, 6 runs (96 to 102 atoms): 329 to 2,188 s each on 16 vCPUs (AMD EPYC, Intel Xeon).", "r²SCAN response to a field in VASP, 4 runs (96 to 102 atoms): 944 to 1,991 s each on 16 vCPUs (AMD EPYC, Intel Xeon).", "r²SCAN+rVV10 force constants in VASP, 4 runs (96 to 102 atoms): 372 to 718 s each on 16 vCPUs (AMD EPYC, Intel Xeon).", "r²SCAN+rVV10 elastic constants in VASP, 6 runs (96 to 102 atoms): 702 to 1,412 s each on 16 vCPUs (AMD EPYC, Intel Xeon).", "HSE06 levels in VASP, 4 runs (96 to 102 atoms): 135 to 265 s each on 16 vCPUs (AMD EPYC, Intel Xeon).", "r²SCAN optical spectrum in VASP, 4 runs (96 to 102 atoms): 388 to 986 s each on 16 vCPUs (AMD EPYC, Intel Xeon)."]}